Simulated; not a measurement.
{"formula": "MoSi2", "space_group": "I4/mmm", "property": "relaxed structure and ground state", "method": {"name": "PBE", "program": "dft", "in_general": "The crystal is relaxed with density functional theory in a plane-wave PAW code, using PBE, a GGA functional, with spin. DFT starts from a learned potential's guess (PET-MAD or PET-OMat) where that lies near the starting structure, and from the starting structure too where the guess goes far. A few collinear magnetic orders are tried wherever a moment survives, and the relaxation keeps the starting symmetry unless such an order lowers it. All this is at 0 K, for perfectly ordered crystals, without zero-point energy, spin–orbit coupling, a Hubbard U or long-range dispersion forces."}, "structure": {"cell": {"a": 3.217, "c": 7.873}, "sites": [["Mo", "2a", 0, 0, 0], ["Si", "4e", 0, 0, 0.3351]], "relaxed_in": "PBE", "starting_structure": "a measured one from the Crystallography Open Database", "before_relaxation": {"space_group": "I4/mmm", "cell": {"a": 3.2, "c": 7.861}, "sites": [["Mo", "2a", 0, 0, 0], ["Si", "4e", 0, 0, 0.333]]}}, "values": {"volume_Å3_per_atom": 13.58, "density_g_per_cm3": 6.2, "formation_energy_eV_per_atom": -0.495, "band_gap_eV": 0.0, "magnetic_order": "none"}, "measured": ["Measured at an unlisted temperature: a = 3.200 Å and c = 7.861 Å (Zeitschrift für Physikalische Chemie (Leipzig) 128, 39, 1927; COD 1010282). Cells that old were often given in kX units, and so may be 0.2% too short. The relaxed volume is 1.2% larger. In the measured cell, the relaxed fractional coordinates put every atom within 0.02 Å of its measured place."], "notes_on_the_results": {"notes": ["Relaxed MoSi₂: space group I4/mmm, 3 atoms in the primitive cell, 13.58 Å³ per atom, 6.20 g/cm³", "Neighbours: Mo has 10 Si (8 at 2.62 and 2 at 2.64 Å) and 4 Mo at 3.22 Å. Si has 5 Si (1 at 2.60 and 4 at 2.64 Å) and 5 Mo (4 at 2.62 and 1 at 2.64 Å).", "Formation energy: −0.495 eV per atom, from bcc Mo (space group Im-3m) and Si (space group Fd-3m).", "Magnetism: no moments. No lower state came from starting with parallel spins.", "Band gap (PBE): none, so it is a metal. Its electrons could fill whole bands, but these overlap the next by at least 0.93 eV. The density of states at the Fermi level, averaged over about 0.1 eV, is 0.08 per eV per atom."]}, "run_times": {"this_calculation": ["PBE single point, 4 runs (3 atoms): from 1 s (200 k-points, spin-polarised) to 3 s (864 k-points, spin-polarised, light settings) on 4 vCPUs (AMD EPYC), summing to 7 s.", "PBE relaxation, 2 runs (3 atoms, 5 steps): 4 s (972 k-points) and 23 s (5,400 k-points) on 4 vCPUs (AMD EPYC).", "PBE single point with band energies (3 atoms, 1,125 k-points, bands at 399 k-points): 4 s on 4 vCPUs (Intel Xeon).", "Together these used 2.5 vCPU-minutes."]}}